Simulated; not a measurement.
{"formula": "TlAgV2O6", "space_group": "C2/c", "property": "electric field gradients and quadrupole couplings", "method": {"name": "r²SCAN", "program": "dft", "known_error": "In our tests on 74 crystals, 83 quadrupole couplings of various elements lay typically 10% from the measured ones, and within 25% four times in five, though small ones can be far off."}, "notes": ["The gradients are for atoms at rest. Vzz is the tensor's principal value of largest size. A coupling is the size of eQVzz/h, for the isotope's tabulated quadrupole moment Q (Stone, IAEA, INDC(NDS)-0833, 2021). A site's number counts its element's sites in the structure's order.", "Spin–orbit coupling is left out, which can move the gradients at and beside Tl. In our tests it moved some heavy elements' by next to nothing, and Bi's in Bi₂Se₃ by over half.", "We haven't compared a gradient at Tl with measurement, so the known error doesn't cover it.", "The remaining notes are on the crystal's structure and ground state.", "r²SCAN puts Cu's and Ag's filled d levels too high, so such a compound's gap is typically 0.8 to 1.5 eV too narrow, and can close."], "values": {"sites": {"Tl": {"Vzz_1e21_V_per_m2": -8.82, "asymmetry": 0.13}, "Ag": {"Vzz_1e21_V_per_m2": 3.49, "asymmetry": 0.47}, "V": {"Vzz_1e21_V_per_m2": -3.82, "asymmetry": 0.38, "Vzz_axis": "at 26° to its shortest bond (to O)", "isotope": "51V", "quadrupole_coupling_size_MHz": 4.81, "highest_NQR_line_MHz": 1.02}, "O1": {"Vzz_1e21_V_per_m2": -3.29, "asymmetry": 0.24, "isotope": "17O", "quadrupole_coupling_size_MHz": 2.04, "highest_NQR_line_MHz": 0.604}, "O2": {"Vzz_1e21_V_per_m2": 3.41, "asymmetry": 0.22, "isotope": "17O", "quadrupole_coupling_size_MHz": 2.11, "highest_NQR_line_MHz": 0.627}, "O3": {"Vzz_1e21_V_per_m2": -3.03, "asymmetry": 0.46, "isotope": "17O", "quadrupole_coupling_size_MHz": 1.88, "highest_NQR_line_MHz": 0.543}}}, "structure": {"cell": {"a": 10.743, "b": 10.184, "c": 5.839, "beta": 103.48}, "sites": [["Tl", "4e", 0, 0.2142, 0.25], ["Ag", "4e", 0, 0.6063, 0.25], ["V", "8f", 0.2139, 0.0822, 0.7834], ["O", "8f", 0.127, 0.4234, 0.1501], ["O", "8f", 0.1553, 0.0115, 0.0198], ["O", "8f", 0.1628, 0.2339, 0.7308]], "relaxed_in": "r²SCAN", "starting_structure": "a measured one from the Crystallography Open Database"}, "ground_state": {"method": "r²SCAN", "program": "dft", "energy_above_hull_meV_per_atom": 0, "magnetic_order": "none"}, "notes_on_the_results": {"notes": ["By Löwdin's projections, V's d orbitals hold 3.27 electrons, and dxy + dx²−y² − (dxz + dyz)/2 − dz² is −0.20, with z along the axis of Vzz. These counts move charge from anions to cations, so they compare only between sites with like neighbours, and to about 0.03 electron. A positive imbalance makes Vzz more positive, but uneven p orbitals, which aren't counted, often outweigh it."]}, "run_times": {"this_property": ["r²SCAN single point with electric field gradients (20 atoms, 144 k-points): 9 s on 16 vCPUs (AMD EPYC).", "r²SCAN single point (20 atoms, 144 k-points): 15 s on 16 vCPUs (AMD EPYC).", "Together these used 6.4 vCPU-minutes."]}}